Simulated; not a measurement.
{"formula": "Tl2TcCl6", "space_group": "P-3m1", "property": "relaxed structure and formation energy", "method": {"name": "r²SCAN+rVV10", "program": "our DFT code"}, "notes": ["The values with spin–orbit coupling rest on a further run, with no atom moved and the spins started along c. All the others leave it out. In our tests on six compounds, our DFT code and VASP differed by 0.01 eV per atom on average in the coupling's effect on the formation energy.", "The hull is built from a list of measured and predicted phases of these elements, in the same method. Most of those were relaxed by a learned potential and then loosely by DFT, which in a few left the potential's cell as it was.", "In our tests the cohesive energies of 22 transition metals missed by 0.4 eV per atom on average, and a compound carries its elements' errors in proportion.", "Without spin–orbit coupling, which lowers free atoms of Tl, Pb, Bi and Po, the cohesive energy is too high.", "The density takes Tc's mass number as 98.", "The formation energy is relative to hcp Tl, hcp Tc and Cl₂ molecules.", "Technetium has no stable isotope, so this crystal is radioactive.", "A non-collinear magnetic order, of which none was calculated, may be lower.", "Its gap is called direct or indirect in the zone of the magnetic cell, which is twice as large as the crystal's primitive cell and folds its bands.", "Without a U, the gap in r²SCAN+rVV10 of a compound with moments on an open d shell can be several times too narrow.", "r²SCAN+rVV10 can choose the wrong magnetic order, or give one to a crystal that really has none."], "values": {"formation_energy_eV_per_atom": -1.213, "energy_above_hull_meV_per_atom": 23, "cohesive_energy_eV_per_atom": 3.35, "band_gap_eV": 1.82, "gap_is_direct": false, "least_direct_gap_eV": 2.01, "density_g_per_cm3": 5.2, "volume_Å3_per_atom": 25.52, "magnetic_order": "antiferromagnetic", "kind_of_order_is_decided_in_this_method": true, "net_moment_μB_per_formula_unit": 0.0, "formation_energy_with_spin_orbit_eV_per_atom": -1.17, "band_gap_with_spin_orbit_eV": 1.79, "dimensions_of_bonding": 3, "is_polar": false, "nearest_neighbours_Å": {"Tc–Cl": 2.36, "Tl–Cl": 3.3}, "neighbours": {"Tl": "12 Cl (3 at 3.30, 6 at 3.41 and 3 at 3.65 Å) [TlCl₁₂ anticuboctahedron]", "Tc": "6 Cl at 2.36 Å [TcCl₆ octahedron]", "Cl": "1 Tc at 2.36 Å and 4 Tl (1 at 3.30, 2 at 3.41 and 1 at 3.65 Å)"}, "lowest_mixture_of_other_formulas": [{"formula": "TcCl4", "space_group": "Pbca", "share_of_atoms": 0.556, "formation_energy_eV_per_atom": -1.039, "structure_is_from": "the Materials Project"}, {"formula": "TlCl", "space_group": "Pm-3m", "share_of_atoms": 0.444, "formation_energy_eV_per_atom": -1.214, "structure_is_from": "the Materials Project"}], "energy_above_that_mixture_meV_per_atom": -96}, "structure": {"cell": {"a": 6.828, "c": 5.689}, "sites": [["Tl", "2d", "1/3", "2/3", 0.2282], ["Tc", "1a", 0, 0, 0], ["Cl", "6i", 0.1643, 0.8357, 0.7658]], "relaxed_in": "r²SCAN+rVV10", "before_relaxation": {"source": "a calculated one from the Open Quantum Materials Database", "space_group": "C2/m", "cell": {"a": 12.117, "b": 7.003, "c": 6.123, "beta": 90.62}, "sites": [["Tl", "4i", 0.3322, 0, 0.8155], ["Tc", "2a", 0, 0, 0], ["Cl", "4i", 0.1616, 0, 0.2222], ["Cl", "8j", 0.0796, 0.2409, 0.7796]]}}, "notes_on_the_results": {"notes": ["DFT reaches this structure both by itself and after a learned potential has taken the relaxation's first steps. No distortion of lower symmetry was looked for, except any that an order of spins or orbitals brings, so the crystal may be unstable against one.", "The crystal's relaxation began in space group C2/m with 9 atoms in the primitive cell, and ended within 0.03 Å of the higher symmetry of space group P-3m1.", "Through its 12 Cl, Tl shares faces with 8 Tl and 3 Tc, and corners with 6 Tl and 3 Tc. Through its 6 Cl, Tc shares faces with 6 Tl, and corners with 6 Tl.", "The crystal's strongest bonds, judged by their lengths, formed layers before its relaxation, and now form a three-dimensional network. A bond that joins them, Tl–Cl, has shortened from 4.22 to 3.65 Å.", "The crystal lies 23 meV per atom above another structure of this formula, one from Alexandria in space group Fm-3m. That structure has a formation energy of −1.236 eV per atom and 25.6 Å³ per atom, and is listed with 9 atoms in its primitive cell. On its own mesh of k-points, that structure's gap is 1.8 eV in r²SCAN+rVV10 (a full calculation may find another magnetic order, and a gap that differs by about 1 eV)."], "on_the_method": {"known_error": "On compounds with a large volume per atom in our tests, it missed measured formation enthalpies by 0.06 eV per atom and volumes by 1.7% on average. Its competing phases and elements may have used any of our builds. Put on one zero, their energies agreed within 0.13 meV per atom in nine of ten, but about one magnetic run in fifty ended in another state."}}, "run_times": {"relaxation_and_ground_state": ["The learned potential PET-MAD, first guess at the structure, which DFT may not use (9 atoms): 11 s on 4 vCPUs (AMD EPYC).", "Our DFT code, r²SCAN+rVV10 single point, 8 runs: from 5 s (9 atoms, 30 k-points, light settings) to 15 s (9 atoms, 48 k-points, spin-polarised) on 4 vCPUs (Intel Xeon), summing to 84 s.", "Our DFT code, r²SCAN+rVV10 single point, 8 runs (spin-polarised, light settings): from 5 s (9 atoms, 90 k-points) to 10 s (18 atoms, 45 k-points) on 16 vCPUs, summing to 58 s.", "Our DFT code, r²SCAN+rVV10 relaxation, 7 runs (spin-polarised): from 8 s (9 atoms, 30 k-points, 2 steps) to 35 s (18 atoms, 96 k-points, 2 steps) on 16 vCPUs (Intel Xeon), summing to 2.1 min.", "Our DFT code, r²SCAN+rVV10 single point with band energies, 3 runs (18 atoms, spin-polarised): from 12 s (18 k-points, bands at 11 k-points) to 68 s (96 k-points, bands at 119 k-points) on 16 vCPUs (Intel Xeon), summing to 2.0 min.", "Our DFT code, r²SCAN+rVV10+SOC single point with band energies (18 atoms, 18 k-points, bands at 11 k-points): 59 s on 16 vCPUs (Intel Xeon).", "Together these used 1.7 vCPU-hours."]}}